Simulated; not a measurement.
{"property": "how strain changes a hop's barrier", "host": "hexagonal La2O3", "formula": "La2O3", "defect": "S on a site of O paired with a vacancy of O", "symbol": "S_O–v_O", "method": "Plane-wave PAW DFT, in a supercell of 120 sites with one k-point away from Γ, Gaussian smearing of 0.01 eV and no symmetry, at 0 K and without vibrations, dispersion or spin–orbit coupling. The starts are the lowest form and the highest saddle of the lowest path for long-range travel that a search with elastic bands had found in r²SCAN, without strain and with an older build. That path keeps the vacancy within 4.9 Å of the guest. r²SCAN relaxed the atoms to 0.005 eV/Å without strain, and to 0.01 at each strain of the series. The saddle, to twice those forces, came from a minimum-mode search that tested its curvature and order once but not its ends, and was mostly followed by relaxations across that mode and our own Newton steps along it. HSE06 and PBEsol each moved the atoms again, without strain. Each method has its own lattice and elastic constants, and its cutoff's middle is 570 eV in r²SCAN, 510 eV in HSE06 and 510 eV in PBEsol. Each relaxed cell was searched for lower electronic states. A strained one starts from the unstrained structure and magnetic order, so another form may come lower under strain. Dipoles come from the stress less the perfect supercell's, averaged over the defect's own symmetry. Charged formation energies have Kumagai and Oba's correction, with r²SCAN's static permittivity and its slope in the strain. Their dipoles take the band edge's own slope, in place of the program's estimated offset. A barrier is a plain difference of energies.", "known_error": "This kind missed its check against measurements. The main methods missed five measured migration volumes, all small, by 93% of their mean size on average. Only one was in a host with a gap, germanium, where r²SCAN has the right sign but over twice the size. No saddle's anisotropy was checked. A migration volume can depend on the supercell's size, mostly in oxides and Ge. In r²SCAN a larger supercell changed 13 of 77 migration volumes by over 10% and 0.5 Å³, with a median of 19% among those. Ten of them were among the 32 in oxides, and two among the five in Ge.", "definitions": "Strain and stress are positive in tension. The conventional cell's a lies along x and its b in the plane of x and y, and tensors are listed as xx, yy, zz, yz, xz and xy. The elastic dipole is minus the formation energy's slope in the strain, with the atoms' chemical potentials fixed. The relaxation volume is that energy's slope in the pressure, where 1 Å³ is 6.24 meV/GPa. It's the crystal's change of volume at a fixed number of sites. An atom's listed neighbours are only its nearest, and may leave out bonds that are over about a tenth longer. So these volumes and the series leave out the new site that a vacancy's atom may take elsewhere, which its formation volume and enthalpy would include. A charged defect's values depend on where its electrons go, and have the Fermi level tied to the valence band's top unless they name the conduction band. Where a strain splits either edge, dipoles and slopes take its mean. In this host two valleys of the valence band's top are nearly level, so its slope is a blend of theirs. The barrier is the saddle's energy over the lowest form's, which needn't lie beside it, and leaves out the defect's formation. The migration dipole is the saddle's less the mean over the lowest form's orientations, and a positive migration volume means that pressure raises the barrier. Under biaxial strain the crystal is a film on the named plane with a free face, and under uniaxial stress a bar along the named direction with free sides, both by linear elasticity. Slopes are for the printed orientation under each equivalent plane or direction. The series takes at each sign the one that lowers the energy most, as if the defect could turn, and does so for the form and the saddle separately, so it gives the easiest copy of this hop, which needn't be enough for long-range travel. The barrier's slopes hold only while a strain splits the lowest form's orientations by less than kT.", "notes": ["This charge needn't be the stable one at a given Fermi level.", "Without strain, one such path runs only within one plane, or any equivalent one, and the search found none as low that spreads further.", "At a biaxial strain of +2% in r²SCAN, the saddle may have changed its form, as an atom moved 0.31 Å."], "host_crystal": {"space_group": "P-3m1", "a_b_c_Å": {"r²SCAN": [3.935, 3.935, 6.127], "HSE06": [3.919, 3.919, 6.139], "PBEsol": [3.906, 3.906, 6.041]}, "volume_per_atom_Å3": {"r²SCAN": 16.43, "HSE06": 16.33, "PBEsol": 15.97}, "bulk_modulus_GPa": {"r²SCAN": 116, "HSE06": 117, "PBEsol": 117}, "elastic_constants_in_r²SCAN_GPa": {"C11": 212, "C12": 127, "C13": 85, "C14": 31, "C24": -31, "C33": 134, "C44": 64, "C56": 31, "C66": 43}, "band_gap_eV": {"r²SCAN": 4.23, "HSE06": 5.28, "PBEsol": 3.77}, "gap_under_pressure_meV_per_GPa": {"r²SCAN": 1.8, "HSE06": 5.2, "PBEsol": 2.1}}, "lowest_form": {"charge": 2, "net_spin_μB": 0, "structure_in_r²SCAN": {"point_group_within_0.1_Å": "m", "in_words": "One S has 6 La at 2.83 to 2.95 Å and 5 O at 3.18 to 3.27 Å, and lies on a site of O, which in the perfect crystal has 6 neighbours at a mean 2.73 Å. A site of O, which in the perfect crystal has 4 neighbours at a mean 2.39 Å, is empty, with 4 La at 2.49 to 2.74 Å from its middle.", "nearest_atoms_Å": ["S 0.00 -1.09 1.04", "La 0.00 3.45 -0.26", "La -2.23 -0.07 -0.37", "La 2.23 -0.07 -0.37", "La 0.00 1.07 -3.78", "La 0.00 1.16 2.78", "La 0.00 -3.53 -0.49", "La -2.05 -2.36 2.74", "La 2.05 -2.36 2.74", "O -2.00 -2.34 -1.09", "O 2.00 -2.34 -1.09", "O -1.98 -0.04 3.38", "O 1.99 -0.04 3.38", "O 0.00 -3.41 3.33"]}, "Bader_charges_and_volumes_in_r²SCAN": "S -1.32 e and 25.3 Å³; the perfect host's La +2.09 e and 18.8 Å³; the perfect host's O -1.39 e and 14.8 Å³", "elastic_dipole_eV": {"r²SCAN": [14.0, 12.1, 17.9, 1.6, 0.0, 0.0], "HSE06": [15.5, 13.7, 16.7, 1.6, 0.0, 0.0], "PBEsol": [15.4, 13.7, 15.8, 1.5, 0.0, 0.0]}, "relaxation_volume_Å3": {"r²SCAN": 22.3, "HSE06": 21.8, "PBEsol": 21.0}, "relaxation_volume_with_the_Fermi_level_at_the_conduction_band_Å3": {"r²SCAN": 22.9, "HSE06": 23.4, "PBEsol": 21.7}}, "saddle": {"charge": 2, "net_spin_μB": 0, "structure_in_r²SCAN": {"point_group_within_0.1_Å": "1", "in_words": "One S has 4 La at 2.70 to 2.86 Å and 1 O at 3.13 Å, and lies 0.46 Å from a site of O, which in the perfect crystal has 4 neighbours at a mean 2.39 Å. One O lies between the sites, with 3 La at 2.26 to 2.36 Å. A site of O, which in the perfect crystal has 6 neighbours at a mean 2.73 Å, is empty, with 6 La at 2.72 to 2.85 Å from its middle. A site of O, which in the perfect crystal has 4 neighbours at a mean 2.39 Å, is empty, with 2 La at 2.40 to 2.46 Å, 1 La at 2.70 Å and 1 La at 2.96 Å from its middle. The host's other largest moves are O by 1.17 Å, La by 0.55 Å, La by 0.54 Å and La by 0.45 Å.", "nearest_atoms_Å": ["O 0.44 0.26 0.99", "S -0.74 -0.99 -2.05", "La 1.22 2.17 0.08", "La -0.89 -1.58 0.58", "La 1.25 -0.22 3.15", "O -2.74 -0.12 0.61", "La 3.13 -1.33 0.16", "La 1.36 -0.08 -3.50", "La -2.96 -0.11 -3.42", "La -2.87 2.12 0.09", "La -0.80 3.31 3.17", "La -2.92 -0.26 3.12", "La -0.83 -3.71 -2.96", "O -0.83 -3.72 -0.51"]}, "Bader_charges_and_volumes_in_r²SCAN": "S -1.28 e and 29.3 Å³; O -1.37 e and 16.5 Å³", "elastic_dipole_eV": {"r²SCAN": [18.0, 16.8, 24.1, -5.4, -1.6, 0.2], "HSE06": [19.6, 18.3, 23.3, -5.3, -1.7, -0.1], "PBEsol": [19.9, 18.7, 21.8, -5.2, -1.5, 0.4]}, "relaxation_volume_Å3": {"r²SCAN": 30.0, "HSE06": 29.6, "PBEsol": 28.7}, "relaxation_volume_with_the_Fermi_level_at_the_conduction_band_Å3": {"r²SCAN": 30.6, "HSE06": 31.3, "PBEsol": 29.3}}, "hop": {"largest_moves_between_its_ends": "O by (1.7, -1.0, -0.9) Å, S by (-1.1, -0.3, -0.7) Å and O by (0.2, 0.2, 1.1) Å", "barrier_eV": {"r²SCAN": 1.63, "HSE06": 1.62, "PBEsol": 1.66}, "migration_dipole_eV": {"r²SCAN": [5.0, 3.8, 6.3, -5.4, -1.6, 0.2], "HSE06": [5.1, 3.8, 6.7, -5.3, -1.7, -0.1], "PBEsol": [5.4, 4.2, 6.1, -5.2, -1.5, 0.4]}, "migration_volume_Å3": {"r²SCAN": 7.7, "HSE06": 7.9, "PBEsol": 7.7}, "slopes_of_the_barrier": {"meV_per_%_of_biaxial_strain": {"(0 0 1)": {"r²SCAN": -8, "HSE06": -9, "PBEsol": -17}}, "meV_per_%_of_strain_under_uniaxial_stress": {"[1 0 0]": {"r²SCAN": -55, "HSE06": -61, "PBEsol": -52}, "[1 1 0]": {"r²SCAN": 11, "HSE06": 17, "PBEsol": 6}, "[0 1 0]": {"r²SCAN": 39, "HSE06": 40, "PBEsol": 35}}}, "classical_rates_with_an_assumed_prefactor_of_1e13_per_s": {"at_400_°C": {"log10_of_hops_per_s": {"r²SCAN": 0.8, "HSE06": 0.8, "PBEsol": 0.6}, "factor_at_1_GPa_of_pressure": {"r²SCAN": 0.44, "HSE06": 0.43, "PBEsol": 0.44}, "range_of_the_methods_in_decades": 0.3}}}, "agreement_of_the_methods": "Each of the defect's volumes and slopes has 3 methods. Of the 9 that aren't close to zero, they agree on every sign, and their range is a median 7% of the largest size.", "series_in_r²SCAN": {"hydrostatic_pressure": {"volume_change_%": [-1.5, 0.0, 1.5], "pressure_GPa": [1.79, 0.0, -1.68], "lowest_form": {"mean_distance_from_S_to_its_6_nearest_La_Å": [2.864, 2.88, 2.896], "mean_distance_from_an_empty_site_of_O_to_its_neighbours_Å": [2.594, 2.608, 2.622]}, "saddle": {"mean_distance_from_S_to_its_4_nearest_La_Å": [2.739, 2.755, 2.772], "mean_distance_from_an_empty_site_of_O_to_its_neighbours_less_any_that_has_left_its_site_Å": [2.707, 2.721, 2.737]}, "barrier_eV": [1.713, 1.629, 1.545]}, "biaxial_strain_on_(0 0 1)": {"strain_%": [-2.0, -1.0, 0.0, 1.0, 2.0], "stress_GPa": [-5.02, -2.41, 0.0, 2.2, 4.2], "volume_change_per_unit_strain": 0.73, "lowest_form": {"mean_distance_from_S_to_its_6_nearest_La_Å": [2.863, 2.871, 2.88, 2.889, 2.899], "mean_distance_from_an_empty_site_of_O_to_its_neighbours_Å": [2.571, 2.59, 2.608, 2.625, 2.64]}, "saddle": {"mean_distance_from_S_to_its_4_nearest_La_Å": [2.773, 2.762, 2.755, 2.757, 2.77], "mean_distance_from_an_empty_site_of_O_to_its_neighbours_less_any_that_has_left_its_site_Å": [2.699, 2.711, 2.721, 2.733, 2.743]}, "barrier_eV": [1.577, 1.619, 1.629, 1.597, 1.51]}, "uniaxial_stress_along_[1 0 0]_unless_another_is_named": {"strain_%": [-1.0, 0.0, 1.0], "stress_GPa": [-0.89, 0.0, 0.87], "volume_change_per_unit_strain": 0.14, "lowest_form": {"direction": ["[1 1 0]", null, "[1 0 0]"], "mean_distance_from_S_to_its_6_nearest_La_Å": [2.88, 2.88, 2.884], "mean_distance_from_an_empty_site_of_O_to_its_neighbours_Å": [2.604, 2.608, 2.61]}, "saddle": {"direction": ["[0 1 0]", null, "[1 0 0]"], "mean_distance_from_S_to_its_4_nearest_La_Å": [2.759, 2.755, 2.762], "mean_distance_from_an_empty_site_of_O_to_its_neighbours_less_any_that_has_left_its_site_Å": [2.72, 2.721, 2.724]}, "barrier_eV": [1.585, 1.629, 1.571]}}, "run_times": ["r²SCAN relaxation and search for lower states of the perfect supercell, in the DFT code (120 atoms): 177 s on 8 vCPUs (AMD EPYC).", "r²SCAN relaxation and search for lower states, in the DFT code (119 atoms): 225 s on 8 vCPUs (Intel Xeon).", "r²SCAN relaxations and searches for lower states under strain of the perfect supercell, in the DFT code, 5 runs (120 atoms): 315 to 698 s each on 8 vCPUs (AMD EPYC).", "r²SCAN relaxations and searches for lower states under strain, in the DFT code (119 atoms): 4,059 s on 8 vCPUs (Intel Xeon).", "r²SCAN saddle search and search for lower states, in the DFT code (119 atoms): 1,215 s on 8 vCPUs (AMD EPYC 9755).", "r²SCAN saddle searches and searches for lower states under strain, in the DFT code (119 atoms): 3,421 s on 8 vCPUs (Intel Xeon).", "HSE06 relaxation and search for lower states of the perfect supercell, in the DFT code (120 atoms): 48 s on one H200.", "HSE06 relaxation and search for lower states, in the DFT code (119 atoms): 29 s on one H100.", "HSE06 saddle search and search for lower states, in the DFT code (119 atoms): 37 s on one H100.", "PBEsol relaxation and search for lower states of the perfect supercell, in the DFT code (120 atoms): 154 s on 8 vCPUs (AMD EPYC).", "PBEsol relaxation and search for lower states, in the DFT code (119 atoms): 123 s on 8 vCPUs (Intel Xeon).", "PBEsol saddle search and search for lower states, in the DFT code (119 atoms): 196 s on 8 vCPUs (AMD EPYC 9755)."]}